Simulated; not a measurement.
{"formula": "CuVO3F", "space_group": "P-1", "property": "lattice thermal conductivity", "of": {"temperature_K": 300}, "method": {"name": "the phonons' Boltzmann equation with three-phonon, four-phonon and isotope scattering but none by spins, and wave-like tunnelling between branches, on forces from r²SCAN", "program": "The DFT code, phono3py 4.13 and FourPhonon 1.3, with our own scripts for the force constants", "known_error": "In our test of r²SCAN near 300 K on 44 crystals that are bonded in three dimensions, it lay typically 13% above single crystals' measured values and 50% above polycrystals', and one in ten was off by a factor of 2. None of those was a metal or a magnet, or held hydrogen."}, "notes": ["The crystal is taken as perfectly ordered, and any mixing of its elements on one kind of site, as in a solid solution, would usually lower the conductivity, and greatly if their masses differ widely.", "The conductivity is a mean over directions, for the perfect lattice as it is at 0 K, whether or not that survives to this temperature.", "The force constants were fitted to the forces in 142 randomly displaced supercells, with Born charges found by perturbation theory with PBEsol+U, on the crystal as relaxed in that, with a U of 7 eV on Cu and 2.4 eV on V.", "The forces are those of the antiferromagnetic state that was calculated, at 0 K. Heat that the spins carry is left out, and so is their scattering of phonons. That scattering would lower the lattice's part, above all where the spins are disordered. In our test at 300 K, MnF₂, MnO and MnTe, and NiO and Fe₂O₃ with a U, came out at 0.7 to 1.4 times their measured conductivities, but Cr₂O₃ at 3.4 times.", "The strongest bonds set the cubic forces' share, which says little of a loosely held atom.", "The carriers' medians are weighted by the heat that each mode carries, and that of the free path needn't be the product of the other two. These medians follow whichever modes still carry the heat, so more scattering can raise them.", "The carriers' speed along a direction is only its part that way, and the figures that name no direction are of the mean.", "Branches are counted from the lowest at each wavevector.", "The phonons' mesh has 735 wavevectors, and a listed mode's share of the heat is that of all its equivalent wavevectors together. The modes nearest Γ also stand for the longer waves that the mesh misses, so their shares, and those of the lowest frequencies, depend on the mesh.", "Tunnelling between branches is in the conductivity, and is left out of the shares of the heat and of the medians.", "An element's sites are numbered in the order in which the structure lists them.", "The heat capacity and the diffusivity too are the vibrations' alone.", "Wavevectors q are in the reciprocal axes of the conventional cell.", "The remaining notes are on the crystal's structure and ground state.", "r²SCAN can choose the wrong magnetic order, or give one to a crystal that really has none."], "caution": "The crystal's structure or ground state is in some doubt; see the notes after the results.", "structure": {"cell": {"a": 3.514, "b": 6.377, "c": 6.368, "alpha": 67.47, "beta": 87.75, "gamma": 83.04}, "sites": [["Cu", "2i", 0.2161, 0.3448, 0.2054], ["V", "2i", 0.2419, 0.1676, 0.7871], ["O", "2i", 0.1869, 0.3941, 0.887], ["O", "2i", 0.2224, 0.3075, 0.513], ["O", "2i", 0.2527, 0.9157, 0.1448], ["F", "2i", 0.312, 0.8576, 0.7415]], "relaxed_in": "r²SCAN", "starting_structure": "a calculated one from the Open Quantum Materials Database"}, "values": {"conductivity_W_per_m_K": 6.2, "conductivity_by_axis_W_per_m_K": {"a": 6.5, "b": 5.0, "c": 7.1}, "principal_conductivities_W_per_m_K": [3.5, 6.8, 8.3], "isotopically_pure_conductivity_W_per_m_K": 6.2, "conductivity_in_100_nm_grains_W_per_m_K": 4.8, "conductivity_by_axis_within_one_100_nm_grain_W_per_m_K": {"a": 5.3, "b": 3.8, "c": 5.5}, "frequency_below_which_heat_is_carried_in_100_nm_grains_cm-1": {"50%": 109, "90%": 369}, "percent_of_heat_by_the_lowest_three_branches_in_100_nm_grains": 51, "lattice_thermal_diffusivity_mm2_per_s": 2.2, "isochoric_heat_capacity_MJ_per_m3_K": 2.88, "heat_carriers": {"median_free_path_nm": 17, "median_speed_km_per_s": 3.3, "median_lifetime_ps": 4.9, "percent_of_heat_capacity_that_carries_half_the_heat": 1.3}, "heat_carriers_along_the_best_direction": {"median_speed_km_per_s": 2.8, "median_lifetime_ps": 5.2, "percent_of_heat_capacity_that_carries_half_the_heat": 0.83}, "heat_carriers_along_the_worst_direction": {"median_speed_km_per_s": 1.7, "median_lifetime_ps": 4.5, "percent_of_heat_capacity_that_carries_half_the_heat": 1.1}, "frequency_below_which_heat_is_carried_cm-1": {"50%": 81, "90%": 333}, "percent_of_heat_by_frequency_cm-1": {"0 to 50": 25, "50 to 100": 34, "100 to 150": 15, "150 to 200": 8, "200 to 250": 4, "250 to 300": 3, "300 to 350": 3, "350 to 400": 3, "400 to 450": 1, "over 450": 4}, "percent_of_heat_by_branch": {"1": 21, "2": 23, "3": 19, "4": 4, "5": 6, "6": 3, "7 to 36": 25}, "modes_that_carry_the_most_heat": [{"branch": 2, "at": "q = (0, 0, 1/7)", "equivalent_wavevectors": 2, "frequency_cm-1": 29, "speed_km_per_s": 3.7, "lifetime_ps": 77, "percent_of_heat": 3.2}, {"branch": 1, "at": "q = (1/15, 0, 0)", "equivalent_wavevectors": 2, "frequency_cm-1": 20, "speed_km_per_s": 3.5, "lifetime_ps": 88, "percent_of_heat": 2.6}, {"branch": 3, "at": "q = (0, 1/7, 0)", "equivalent_wavevectors": 2, "frequency_cm-1": 53, "speed_km_per_s": 7.3, "lifetime_ps": 13, "percent_of_heat": 2.0}, {"branch": 3, "at": "q = (1/15, 0, 0)", "equivalent_wavevectors": 2, "frequency_cm-1": 47, "speed_km_per_s": 7.3, "lifetime_ps": 16, "percent_of_heat": 2.0}, {"branch": 3, "at": "q = (0, 1/7, 1/7)", "equivalent_wavevectors": 2, "frequency_cm-1": 64, "speed_km_per_s": 7.3, "lifetime_ps": 12, "percent_of_heat": 1.9}, {"branch": 3, "at": "q = (0, 0, 1/7)", "equivalent_wavevectors": 2, "frequency_cm-1": 63, "speed_km_per_s": 7.7, "lifetime_ps": 8.1, "percent_of_heat": 1.4}, {"branch": 1, "at": "q = (0, 0, 1/7)", "equivalent_wavevectors": 2, "frequency_cm-1": 19, "speed_km_per_s": 2.6, "lifetime_ps": 68, "percent_of_heat": 1.4}, {"branch": 3, "at": "q = (1/15, 0, −1/7)", "equivalent_wavevectors": 2, "frequency_cm-1": 70, "speed_km_per_s": 7.2, "lifetime_ps": 11, "percent_of_heat": 1.3}], "heat_capacity_weighted_anharmonic_linewidth_percent_of_frequency": 2.6, "cubic_forces_at_classical_thermal_displacements_percent_of_harmonic": 15, "four_phonon_percent_of_heat_carrying_phonons_scattering": 9, "tunnelling_percent_of_conductivity": 10}, "ground_state": {"method": "r²SCAN", "program": "dft", "energy_above_hull_meV_per_atom": 0, "magnetic_order": "antiferromagnetic"}, "notes_on_the_results": {"notes": ["The direction of the lowest principal value lies 34° from b.", "The conductivity would be 10% higher without four-phonon scattering, and unchanged in the relaxation-time approximation.", "Our own correction for the longest sound waves, which phono3py's mesh samples poorly, gives 12% of the conductivity.", "The grains' walls are taken to scatter every phonon. The conductivity in grains includes 0.60 W/(m K) of tunnelling, which was calculated again with the walls' scattering added to the modes' widths. The values by axis within one grain include tunnelling.", "Tunnelling isn't calculated again for the mean values without four-phonon scattering and with one isotope of each element, but is held at 0.59 W/(m K).", "By the fitted force constants, the lowest optical mode at Γ is 97 cm⁻¹, with 89% of its kinetic energy on Cu; and the lowest mode of the waves that double the cell, at q = (0, 0, 1/2), is 56 cm⁻¹, with 35% of its kinetic energy on V, 28% on O (12% on O1 and 11% on O3), 25% on Cu and 11% on F. A mode can be low because its atoms are heavy, so these shares needn't show which atom is held most loosely.", "A separate calculation of its harmonic spectrum, by frozen waves, found no imaginary mode at its own wavevectors.", "The remaining notes are on the crystal's structure and ground state.", "Without a U, the gap in r²SCAN of a compound with moments on an open d shell can be several times too narrow."]}, "run_times": {"this_property": ["Drawing of randomly displaced supercells: 3 s on 4 vCPUs (Intel Xeon).", "r²SCAN single point, 146 runs (spin-polarised): from 13 s (36 atoms, 18 k-points) to 62 s (60 atoms, 32 k-points) on 16 vCPUs, summing to 56 min.", "PBEsol+U single point, 4 runs (12 atoms, spin-polarised): from 11 s (48 k-points, light settings) to 25 s (84 k-points) on 4 vCPUs (AMD EPYC), summing to 81 s.", "PBEsol+U single point (12 atoms, 324 k-points, spin-polarised): 27 s on 16 vCPUs (AMD EPYC).", "PBEsol+U search for the lowest filling of the orbitals, 2 runs (12 atoms, 24 k-points, spin-polarised, light settings): 15 to 28 s each on 4 vCPUs (AMD EPYC).", "PBEsol+U relaxation (12 atoms, 84 k-points, spin-polarised, 7 steps): 8 s on 16 vCPUs (AMD EPYC).", "PBEsol+U single point with band energies, 3 runs (12 atoms, 324 k-points, spin-polarised): from 23 s (bands at 61 k-points) to 37 s (bands at 221 k-points) on 16 vCPUs (AMD EPYC), summing to 83 s.", "PBEsol+U DFPT permittivity and Born charges with their ground state (12 atoms, 128 k-points, further k-points of its own for the field's response, spin-polarised): 56 s on 16 vCPUs (AMD EPYC).", "phono3py and FourPhonon, phonon Boltzmann transport with three-phonon scattering and randomly sampled four-phonon processes, after a fit of force constants to given forces (12 atoms, 735 three-phonon q-points): 7.2 min on 16 vCPUs (Intel Xeon).", "Together these used 18 vCPU-hours."]}}